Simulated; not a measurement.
{"series": "Displacing N, bonded to 4 Ga, in GaN (wurtzite structure)", "what_changes": "the kick's direction (indexed in hexagonal axes)", "about": "These values are gathered from the members' own records, and the series may have further members that aren't given here. A pair of members is compared in the methods that have both. The methods disagree on it if two put it in opposite orders, each by more than any stated margin, and it's otherwise too close to tell if one is within that margin. Signs are counted likewise. A percentage is null where the mean size is within the margin. Agreement between methods doesn't show that they're right.", "quantities": [{"quantity": "the threshold displacement energy for any lasting damage, in eV", "methods_and_checks": ["Molecular dynamics in r²SCAN, in VASP, from rest, in cells of about 140 to 200 atoms. The damage may be among any of the crystal's elements, and not only the struck one. In tetrahedral semiconductors this method passed its check against measurements. It sets r²SCAN's least threshold for a vacancy and an interstitial, over 10 to 16 directions, against one study's least threshold for each atom, as measured by irradiation with electrons: Si in Si, 10.4 against 12.9 eV (−19%, Loferski and Rappaport, Phys. Rev. 111, 432 (1958)); Ge in Ge, 9.52 against 14.5 eV (−34%, Loferski and Rappaport, Phys. Rev. 111, 432 (1958)); C in diamond, 31.1 against 35 eV (−11%, Phys. Rev. B 14, 3690 (1976)); C in SiC (3C), 18 against 21 eV (−14%, Limoge, C. R. Physique 9, 370 (2008)); As in GaAs, 10.4 against 10 eV (+4%, Barry et al., IEEE Trans. Nucl. Sci. 37, 1726 (1990)); P in InP, 10.4 against 8 eV (+30%, Massarani and Bourgoin, Phys. Rev. B 34, 2470 (1986)); Ga in GaN, 23.7 against 19 eV (+25%, IEEE Trans. Nucl. Sci. (2002)). The median error is 19%, against a pass mark of 25%. Of the 13 pairs whose measured values differ by a factor of 1.5 or more, 11 are in the right order, against a mark of 80%, and the error in their log ratios is 32% of those ratios' size, against a mark of 50%. Our rule for an empty site was changed after InP's first results had been seen. That is 7 of the 14 atoms that were planned, and the rest were left out for their cost and their little use in chips. Indium in InP wasn't among them, as its two measurements disagree (3 to 4 eV, and 6.7), but our 10.4 eV is at least 55% over both, and with 6.7 the pairs' order would just miss its mark. Our damage may be among any element and has to last only a picosecond or less, whereas a measurement is put down to one element, and sees only defects that last far longer."], "members": [{"member": "about 3° off [0 0 0 1], 69° from pointing at a bonded neighbour", "note": "At 74.0 eV the interstitial went so far that it ends nearer a periodic image of its vacancy than the vacancy itself.", "r²SCAN": 70.8}, {"member": "about 3° off [0 0 0 −1], 3° from pointing at a bonded neighbour", "note": "At 67.5 eV a Ga–N distance fell to 0.93 Å, where these PAW files put two free atoms' energy 2.1 eV (3% of the kick) over that with all electrons. At 74.0 eV a Ga–N distance fell to 0.92 Å, where these PAW files put two free atoms' energy 2.4 eV (3% of the kick) over that with all electrons.", "r²SCAN": 70.8}, {"member": "about 3° off [1 1 −2 0], 38° from pointing at a bonded neighbour", "note": "At 14.3 eV the total energy drifted by +0.6 eV, or 4% of the kick.", "r²SCAN": 15.0}, {"member": "about 3° off [1 0 −1 0], 59° from pointing at a bonded neighbour", "r²SCAN": 19.7}, {"member": "about 3° off the line of one of its bonds, towards that neighbour, 3° from pointing at a bonded neighbour", "r²SCAN": 28.4}, {"member": "about 3° off the line of one of its bonds, away from that neighbour, 68° from pointing at a bonded neighbour", "r²SCAN": 16.4}, {"member": "random direction 1, along [0.11 0.08 −0.19 −1], 10° from pointing at a bonded neighbour", "r²SCAN": 31.1}, {"member": "random direction 2, along [−0.37 1 −0.63 0.32], 20° from pointing at a bonded neighbour", "note": "In this direction the damage was watched three times as long as in others, since that of one kick had healed, or seemed to change, after the usual time.", "r²SCAN": 34.2}, {"member": "random direction 3, along [0.19 0.81 −1 0.17], 14° from pointing at a bonded neighbour", "note": "At 20.6 eV an atom ends 0.89 bonds from its own site, close to where that site would count as empty or not, so the threshold for a vacancy may rest on our choice of that limit.", "r²SCAN": 19.7}, {"member": "random direction 4, along [−1 0.57 0.43 0.55], 33° from pointing at a bonded neighbour", "r²SCAN": 16.4}, {"member": "random direction 5, along [−0.79 −0.21 1 −0.34], 40° from pointing at a bonded neighbour", "r²SCAN": 41.0}, {"member": "random direction 6, along [0.45 −1 0.55 0.56], 32° from pointing at a bonded neighbour", "note": "In this direction the damage was watched three times as long as in others, since that of one kick had healed, or seemed to change, after the usual time. ", "r²SCAN": 18.0}]}, {"quantity": "the threshold displacement energy for a vacancy and an interstitial, in eV", "methods_and_checks": ["Molecular dynamics in r²SCAN, in VASP, from rest, in cells of about 140 to 200 atoms. The damage may be among any of the crystal's elements, and not only the struck one. In tetrahedral semiconductors this method passed its check against measurements. It sets r²SCAN's least threshold for a vacancy and an interstitial, over 10 to 16 directions, against one study's least threshold for each atom, as measured by irradiation with electrons: Si in Si, 10.4 against 12.9 eV (−19%, Loferski and Rappaport, Phys. Rev. 111, 432 (1958)); Ge in Ge, 9.52 against 14.5 eV (−34%, Loferski and Rappaport, Phys. Rev. 111, 432 (1958)); C in diamond, 31.1 against 35 eV (−11%, Phys. Rev. B 14, 3690 (1976)); C in SiC (3C), 18 against 21 eV (−14%, Limoge, C. R. Physique 9, 370 (2008)); As in GaAs, 10.4 against 10 eV (+4%, Barry et al., IEEE Trans. Nucl. Sci. 37, 1726 (1990)); P in InP, 10.4 against 8 eV (+30%, Massarani and Bourgoin, Phys. Rev. B 34, 2470 (1986)); Ga in GaN, 23.7 against 19 eV (+25%, IEEE Trans. Nucl. Sci. (2002)). The median error is 19%, against a pass mark of 25%. Of the 13 pairs whose measured values differ by a factor of 1.5 or more, 11 are in the right order, against a mark of 80%, and the error in their log ratios is 32% of those ratios' size, against a mark of 50%. Our rule for an empty site was changed after InP's first results had been seen. That is 7 of the 14 atoms that were planned, and the rest were left out for their cost and their little use in chips. Indium in InP wasn't among them, as its two measurements disagree (3 to 4 eV, and 6.7), but our 10.4 eV is at least 55% over both, and with 6.7 the pairs' order would just miss its mark. Our damage may be among any element and has to last only a picosecond or less, whereas a measurement is put down to one element, and sees only defects that last far longer."], "members": [{"member": "about 3° off [0 0 0 1], 69° from pointing at a bonded neighbour", "note": "At 74.0 eV the interstitial went so far that it ends nearer a periodic image of its vacancy than the vacancy itself.", "r²SCAN": 70.8}, {"member": "about 3° off [0 0 0 −1], 3° from pointing at a bonded neighbour", "note": "At 67.5 eV a Ga–N distance fell to 0.93 Å, where these PAW files put two free atoms' energy 2.1 eV (3% of the kick) over that with all electrons. At 74.0 eV a Ga–N distance fell to 0.92 Å, where these PAW files put two free atoms' energy 2.4 eV (3% of the kick) over that with all electrons.", "r²SCAN": 70.8}, {"member": "about 3° off [1 1 −2 0], 38° from pointing at a bonded neighbour", "note": "At 14.3 eV the total energy drifted by +0.6 eV, or 4% of the kick.", "r²SCAN": 15.0}, {"member": "about 3° off [1 0 −1 0], 59° from pointing at a bonded neighbour", "r²SCAN": 19.7}, {"member": "about 3° off the line of one of its bonds, towards that neighbour, 3° from pointing at a bonded neighbour", "r²SCAN": 28.4}, {"member": "about 3° off the line of one of its bonds, away from that neighbour, 68° from pointing at a bonded neighbour", "r²SCAN": 16.4}, {"member": "random direction 1, along [0.11 0.08 −0.19 −1], 10° from pointing at a bonded neighbour", "r²SCAN": 31.1}, {"member": "random direction 2, along [−0.37 1 −0.63 0.32], 20° from pointing at a bonded neighbour", "note": "In this direction the damage was watched three times as long as in others, since that of one kick had healed, or seemed to change, after the usual time.", "r²SCAN": 34.2}, {"member": "random direction 3, along [0.19 0.81 −1 0.17], 14° from pointing at a bonded neighbour", "note": "At 20.6 eV an atom ends 0.89 bonds from its own site, close to where that site would count as empty or not, so the threshold for a vacancy may rest on our choice of that limit.", "r²SCAN": 19.7}, {"member": "random direction 4, along [−1 0.57 0.43 0.55], 33° from pointing at a bonded neighbour", "r²SCAN": 16.4}, {"member": "random direction 5, along [−0.79 −0.21 1 −0.34], 40° from pointing at a bonded neighbour", "r²SCAN": 41.0}, {"member": "random direction 6, along [0.45 −1 0.55 0.56], 32° from pointing at a bonded neighbour", "note": "In this direction the damage was watched three times as long as in others, since that of one kick had healed, or seemed to change, after the usual time. ", "r²SCAN": 18.0}]}, {"quantity": "the energy stored in the relaxed damage that the weakest damaging kick leaves, in eV", "methods_and_checks": ["Single points in VASP, without spin, on the damage that r²SCAN's molecular dynamics left, relaxed in r²SCAN. The members' damage may be of different kinds. These energies haven't been checked against measurements."], "members": [{"member": "about 3° off [0 0 0 1], 69° from pointing at a bonded neighbour", "note": "At 74.0 eV the interstitial went so far that it ends nearer a periodic image of its vacancy than the vacancy itself.", "r²SCAN": 8.17, "PBEsol": 7.41, "RPBE": 7.73, "HSE06": 8.02}, {"member": "about 3° off [0 0 0 −1], 3° from pointing at a bonded neighbour", "note": "At 67.5 eV a Ga–N distance fell to 0.93 Å, where these PAW files put two free atoms' energy 2.1 eV (3% of the kick) over that with all electrons. At 74.0 eV a Ga–N distance fell to 0.92 Å, where these PAW files put two free atoms' energy 2.4 eV (3% of the kick) over that with all electrons.", "r²SCAN": 8.16, "PBEsol": 7.39, "RPBE": 7.71, "HSE06": 8.02}, {"member": "about 3° off [1 1 −2 0], 38° from pointing at a bonded neighbour", "note": "At 14.3 eV the total energy drifted by +0.6 eV, or 4% of the kick.", "r²SCAN": 7.48, "PBEsol": 6.75, "RPBE": 7.01, "HSE06": 7.42}, {"member": "about 3° off [1 0 −1 0], 59° from pointing at a bonded neighbour", "r²SCAN": 8.15, "PBEsol": 7.4, "RPBE": 7.73, "HSE06": 8.02}, {"member": "about 3° off the line of one of its bonds, towards that neighbour, 3° from pointing at a bonded neighbour", "r²SCAN": 8.17, "PBEsol": 7.39, "RPBE": 7.72, "HSE06": 8.01}, {"member": "about 3° off the line of one of its bonds, away from that neighbour, 68° from pointing at a bonded neighbour", "r²SCAN": 8.15, "PBEsol": 7.39, "RPBE": 7.71, "HSE06": 8.01}, {"member": "random direction 1, along [0.11 0.08 −0.19 −1], 10° from pointing at a bonded neighbour", "r²SCAN": 8.18, "PBEsol": 7.4, "RPBE": 7.73, "HSE06": 8.04}, {"member": "random direction 2, along [−0.37 1 −0.63 0.32], 20° from pointing at a bonded neighbour", "note": "In this direction the damage was watched three times as long as in others, since that of one kick had healed, or seemed to change, after the usual time.", "r²SCAN": 8.41, "PBEsol": 7.7, "RPBE": 7.93, "HSE06": 8.34}, {"member": "random direction 3, along [0.19 0.81 −1 0.17], 14° from pointing at a bonded neighbour", "note": "At 20.6 eV an atom ends 0.89 bonds from its own site, close to where that site would count as empty or not, so the threshold for a vacancy may rest on our choice of that limit.", "r²SCAN": 6.48, "PBEsol": 5.82, "RPBE": 5.99, "HSE06": 6.43}, {"member": "random direction 4, along [−1 0.57 0.43 0.55], 33° from pointing at a bonded neighbour", "r²SCAN": 8.21, "PBEsol": 7.41, "RPBE": 7.74, "HSE06": 8.05}, {"member": "random direction 5, along [−0.79 −0.21 1 −0.34], 40° from pointing at a bonded neighbour", "r²SCAN": 8.05, "PBEsol": 7.27, "RPBE": 7.57, "HSE06": 7.91}, {"member": "random direction 6, along [0.45 −1 0.55 0.56], 32° from pointing at a bonded neighbour", "note": "In this direction the damage was watched three times as long as in others, since that of one kick had healed, or seemed to change, after the usual time. ", "r²SCAN": 8.22, "PBEsol": 7.41, "RPBE": 7.74, "HSE06": 8.06}], "agreement": {"margin": 0.2, "all methods": {"on_each_member's_sign": {"agree": 12, "disagree": 0}, "on_each_pair's_order": {"agree": 25, "disagree": 0, "too_close_to_tell": 41}}, "PBEsol against r²SCAN": {"on_each_member's_sign": {"agree": 12, "disagree": 0}, "on_each_pair's_order": {"agree": 28, "disagree": 0, "too_close_to_tell": 38}, "mean_difference": -0.758, "mean_absolute_difference_as_percent_of_the_mean_size": 9.5, "mean_absolute_difference_in_changes_between_members_as_percent_of_their_mean_size": 10.4}, "RPBE against r²SCAN": {"on_each_member's_sign": {"agree": 12, "disagree": 0}, "on_each_pair's_order": {"agree": 25, "disagree": 0, "too_close_to_tell": 41}, "mean_difference": -0.46, "mean_absolute_difference_as_percent_of_the_mean_size": 5.8, "mean_absolute_difference_in_changes_between_members_as_percent_of_their_mean_size": 5.6}, "HSE06 against r²SCAN": {"on_each_member's_sign": {"agree": 12, "disagree": 0}, "on_each_pair's_order": {"agree": 28, "disagree": 0, "too_close_to_tell": 38}, "mean_difference": -0.125, "mean_absolute_difference_as_percent_of_the_mean_size": 1.6, "mean_absolute_difference_in_changes_between_members_as_percent_of_their_mean_size": 9.7}}}]}